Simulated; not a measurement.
{"formula": "CaAu2Sb", "space_group": "Pmmm", "property": "relaxed structure and formation energy", "method": {"name": "r²SCAN", "program": "dft", "known_error": "On compounds other than oxides and halides in our tests, it missed measured formation enthalpies by 0.06 eV per atom and volumes by 1.6% on average. Its competing phases and elements may have used any of our builds. Put on one zero, their energies agreed within 0.13 meV per atom in nine of ten, but about one magnetic run in fifty ended in another state."}, "notes": ["A learned potential took the relaxation's first steps, and DFT finished it. No distortion of lower symmetry was looked for, except any that an order of spins or orbitals brings, so the crystal may be unstable against one.", "The values with spin–orbit coupling rest on a further run, with no atom moved. All the others leave it out.", "The hull is built from a list of measured and predicted phases of these elements, in the same method. Most of those were relaxed by a learned potential and then loosely by DFT, which in a few left the potential's cell as it was.", "In our tests the cohesive energies of 22 transition metals missed by 0.4 eV per atom on average, and a compound carries its elements' errors in proportion.", "The states at the Fermi level are averaged over about 0.1 eV.", "The formation energy is relative to fcc Ca, fcc Au and rhombohedral Sb.", "Our list of phases has no other structure of this formula, so none was compared."], "values": {"formation_energy_eV_per_atom": -0.599, "energy_above_hull_meV_per_atom": 95, "cohesive_energy_eV_per_atom": 3.47, "band_gap_eV": 0.0, "states_at_fermi_level_per_eV_per_atom": 0.21, "unenhanced_sommerfeld_coefficient_mJ_per_K2_per_mol_of_atoms": 0.5, "density_g_per_cm3": 9.9, "volume_Å3_per_atom": 23.3, "magnetic_order": "none", "formation_energy_with_spin_orbit_eV_per_atom": -0.596, "band_gap_with_spin_orbit_eV": 0.0, "states_at_fermi_level_with_spin_orbit_per_eV_per_atom": 0.21, "dimensions_of_bonding": 3, "is_polar": false, "nearest_neighbours_Å": {"Au–Au": 2.69, "Au–Sb": 2.8, "Ca–Au": 3.22}, "neighbours": {"Ca": "8 Au at 3.22 Å, 4 Sb at 3.34 Å and 2 Ca at 3.47 Å", "Au": "4 Au (1 at 2.69, 1 at 3.02 and 2 at 3.47 Å), 2 Sb at 2.80 Å and 4 Ca at 3.22 Å", "Sb": "4 Au at 2.80 Å and 4 Ca at 3.34 Å"}, "shortest_distances_of_other_pairs_Å": {"Sb–Sb": 3.47}, "lowest_mixture_of_other_formulas": [{"formula": "CaAuSb", "space_group": "P6_3mc", "share_of_atoms": 0.614, "formation_energy_eV_per_atom": -0.924, "structure_is_from": "OQMD"}, {"formula": "CaAu6", "space_group": "C2/c", "share_of_atoms": 0.318, "formation_energy_eV_per_atom": -0.388, "structure_is_from": "OQMD"}, {"formula": "AuSb2", "space_group": "Pa-3", "share_of_atoms": 0.068, "formation_energy_eV_per_atom": -0.059, "structure_is_from": "the Materials Project"}], "energy_above_that_mixture_meV_per_atom": 95}, "structure": {"cell": {"a": 3.467, "b": 4.711, "c": 5.707}, "sites": [["Ca", "1a", 0, 0, 0], ["Au", "2t", 0.5, 0.5, 0.2358], ["Sb", "1d", 0.5, 0, 0.5]], "relaxed_in": "r²SCAN", "before_relaxation": {"source": "a calculated one from the Alexandria database", "space_group": "Pmmm", "cell": {"a": 3.469, "b": 4.75, "c": 5.773}, "sites": [["Ca", "1a", 0, 0, 0], ["Au", "2t", 0.5, 0.5, 0.2358], ["Sb", "1d", 0.5, 0, 0.5]]}}, "notes_on_the_results": {"notes": ["No lower state came from starting with parallel spins."]}, "run_times": {"relaxation_and_ground_state": ["The learned potential PET-MAD, first guess at the structure, which DFT may not use (4 atoms): 10 s on 4 vCPUs (Intel Xeon).", "r²SCAN single point, 4 runs (4 atoms): from 7 s (90 k-points, spin-polarised) to 10 s (320 k-points, spin-polarised, light settings) on 4 vCPUs (Intel Xeon), summing to 34 s.", "r²SCAN relaxation (4 atoms, 400 k-points, 5 steps): 13 s on 4 vCPUs (Intel Xeon).", "r²SCAN relaxation (4 atoms, 2,240 k-points, 4 steps): 12 s on 16 vCPUs (AMD EPYC).", "r²SCAN single point with band energies (4 atoms, 480 k-points, bands at 370 k-points): 14 s on 4 vCPUs (Intel Xeon).", "r²SCAN single point with density of states (4 atoms, 1,836 k-points): 27 s on 4 vCPUs (Intel Xeon).", "r²SCAN+SOC single point with density of states (4 atoms, 1,836 k-points): 27 s on 16 vCPUs (AMD EPYC).", "Together these used 17 vCPU-minutes."]}}